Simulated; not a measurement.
{"material": "amorphous SiO₂/largely crystalline HfO₂ with an oxide layer of 50% Mg and 50% Sr", "family": "dipole layers between amorphous silica and largely crystalline hafnia", "design": {"dopant": "Mg", "codopant": "Sr", "share": 50}, "added_cations_1e14_per_cm2": {"Mg": 3.63, "Sr": 3.63}, "method": "Learned potentials made this structure. NEP89 quenched the two films, and PET-MAD relaxed them, and then, with every mass set to 25 u, melted the middle of the stack at 5000 K, held it at 3200 K for 4.5 ps, cooled it to 1400 K in 9 ps and then to 100 K, and relaxed it. r²SCAN at 500 eV (PAW, Γ point, dipole correction) then relaxed it for up to 12 steps, towards 0.12 eV/Å. Atoms tagged 0 stayed where the potentials put them, and those tagged 2 moved as one body. The undoped stacks' and crystalline oxides' values were calculated beforehand in the DFT code, with the same PAW files. A threshold shift is the vacuum step of a blank, which is the same stack with a layer of HfO₂, less this stack's.", "check_against_measurements": "This method missed its check: for six elements, differences between mean shifts were 0.32 V off, where 0.25 was allowed and predicting no change gives 0.44. That supports a large change's direction, and not its size. The other quantities are unchecked. Measured with Sr alone, in other stacks: the most negative of five caps of unknown dose (Kirsch et al., Applied Physics Letters, 2008), whose shifts were 0.25 to 0.6 V in size (Sivasubramani et al., VLSI Symposium 2007).", "limits": "There is no silicon channel, gate metal or fixed charge, and the layer was put at the interface by hand. The potentials have no explicit long-range electrostatics. PET-MAD's energies favour large dipoles more than r²SCAN's do, so it probably exaggerates differences between layers. The slab's free faces can set its gap. The melt's height is fixed by an assumed volume for each oxide, which the added thickness mostly repeats.", "note": "This is one small glass. Its step scatters from glass to glass by 0.6 to 1.2 V, depending on the layer, so only the mean of many is a prediction. A state's shares are as the DFT code divides it among the atoms, and another division would give other shares.", "zero_of_the_shifts": "The blank only adds HfO₂ to HfO₂, which should shift nothing, yet its vacuum step lies 0.26 ± 0.05 V from that of the stack with no layer, for an unknown cause. So the zero of these shifts is unsure by about that much, and those from the blank were mostly more negative than the measured ones.", "threshold_shift_of_all_cells_V": {"mean": -0.717, "standard_error": 0.08, "cells": 128, "mean_from_the_stack_with_no_layer": -0.452}, "r2SCAN": {"vacuum_step_hafnia_less_silica_eV": -0.263, "slab_gap_eV": 4.13, "highest_filled_state_shares": {"Si": 0.0, "O": 0.96, "Hf": 0.04, "Mg": 0.0, "Sr": 0.0}, "lowest_empty_state_shares": {"Si": 0.12, "O": 0.66, "Hf": 0.08, "Mg": 0.06, "Sr": 0.08}, "threshold_shift_V": -2.042, "largest_force_left_eV_per_angstrom": 0.109, "dopants": {"Mg": {"effective_coordination_number": 3.86, "oxygen_bond_angstrom": 1.981, "share_of_its_oxygens_on_Si": 0.73, "share_of_its_oxygens_on_Hf": 0.4}, "Sr": {"effective_coordination_number": 5.42, "oxygen_bond_angstrom": 2.521, "share_of_its_oxygens_on_Si": 0.59, "share_of_its_oxygens_on_Hf": 0.55}}, "Si_O_Si_bridges": 39, "oxygens_on_one_Si": 18, "O_O_bonds": 0}, "structure_from_the_learned_potentials": {"cell_angstrom": [10.5, 10.5, 29.0], "elements": "Si O Si Si Si O O Si O O Si O O O O O Si O Si O O O O Si O Si Si O O O O Si O O O Si Si Si O O O Si Si Si Si O Si O O O O O O Si O O Si O O O O O O O O O Si O O Si O O Hf Hf O O O O Hf O Hf O O O O O O O Hf O O O O Hf Hf O O O Hf Hf O O Hf Hf O O O Hf O O O O O O O Hf Hf O Hf O O O O O O O O Hf O Hf O Hf Hf O O Hf O Hf O Hf O Hf Hf O Mg O O Sr Mg Mg O O O Sr Mg O O Sr Sr O", "tags": "0001010000011000011101010110001101000011101101101010110000110100111010112122212111221112112122221221222122112211222122111122111212112112212211111111111111111111", "positions_angstrom": [[4.517, 4.554, 6.41], [3.075, 4.313, 7.103], [4.161, 9.939, 6.427], [10.124, 4.045, 12.047], [8.043, 7.101, 6.492], [4.266, 0.765, 10.44], [4.951, 3.144, 5.753], [3.866, 0.668, 8.908], [1.1, 3.578, 8.77], [8.564, 9.489, 8.858], [5.426, 1.963, 6.77], [9.092, 10.024, 11.538], [0.881, 1.332, 14.586], [9.339, 2.092, 8.498], [1.422, 2.11, 6.662], [8.844, 5.83, 5.896], [1.598, 0.598, 7.243], [9.238, 3.551, 13.327], [4.155, 0.403, 12.021], [7.438, 8.094, 10.831], [9.036, 8.365, 6.554], [5.407, 4.17, 13.067], [6.899, 2.22, 7.336], [8.817, 3.705, 14.954], [2.257, 0.732, 8.722], [4.745, 2.842, 13.854], [8.722, 8.891, 10.375], [7.51, 6.721, 7.99], [4.508, 1.939, 8.124], [8.569, 0.456, 6.601], [1.406, 7.218, 12.449], [10.387, 7.17, 11.929], [5.689, 4.797, 7.517], [2.617, 0.626, 12.503], [2.621, 10.382, 6.208], [6.006, 6.187, 8.289], [9.541, 4.578, 6.611], [8.461, 1.982, 7.117], [5.18, 5.81, 15.178], [5.702, 6.183, 9.863], [10.066, 7.886, 10.521], [9.264, 9.726, 7.391], [2.084, 6.45, 13.733], [1.384, 6.849, 16.422], [1.624, 3.633, 7.217], [8.705, 10.245, 14.203], [9.583, 9.615, 13.046], [5.227, 0.574, 5.955], [5.0, 1.542, 12.888], [0.638, 4.596, 6.352], [0.663, 9.7, 13.289], [5.017, 7.252, 7.568], [9.421, 7.896, 13.084], [5.006, 5.71, 13.579], [9.304, 4.631, 8.245], [4.519, 5.859, 5.419], [5.155, 7.275, 5.942], [0.322, 10.137, 7.436], [5.941, 6.742, 12.782], [4.845, 9.456, 12.181], [6.736, 7.377, 5.558], [0.987, 5.348, 14.163], [4.384, 8.617, 5.52], [4.37, 9.854, 8.066], [9.808, 5.643, 11.866], [9.479, 3.506, 10.655], [1.864, 0.139, 13.891], [8.979, 3.137, 6.095], [0.011, 7.541, 16.047], [10.008, 3.449, 9.13], [2.95, 10.059, 14.864], [8.091, 2.346, 15.387], [3.672, 2.908, 22.061], [2.034, 6.574, 19.478], [8.915, 1.497, 21.576], [3.674, 1.535, 23.535], [1.924, 4.025, 21.759], [7.109, 0.181, 19.248], [0.173, 2.911, 22.056], [7.245, 2.595, 20.048], [5.304, 1.383, 19.521], [8.878, 2.839, 18.037], [5.42, 1.497, 21.575], [3.67, 6.795, 23.506], [1.851, 7.752, 17.748], [0.215, 7.927, 19.888], [6.192, 10.265, 16.509], [1.927, 9.282, 21.747], [5.344, 6.591, 19.429], [1.588, 0.004, 17.703], [7.172, 4.356, 23.58], [7.517, 7.861, 15.64], [3.669, 4.353, 23.581], [0.175, 8.165, 22.027], [5.42, 5.503, 23.145], [8.92, 4.022, 21.764], [9.127, 0.07, 17.475], [3.678, 9.591, 23.565], [8.925, 0.241, 23.153], [8.947, 1.304, 19.421], [5.42, 4.023, 21.769], [0.174, 4.356, 23.574], [7.175, 8.162, 22.031], [1.272, 3.31, 14.241], [0.171, 6.795, 23.499], [5.418, 6.75, 21.553], [3.668, 2.584, 19.944], [8.853, 6.623, 19.444], [5.429, 9.28, 21.75], [1.924, 6.755, 21.549], [0.087, 0.125, 19.715], [5.324, 2.68, 15.301], [7.169, 1.537, 23.537], [0.176, 9.593, 23.565], [0.174, 1.536, 23.526], [7.204, 3.966, 18.575], [3.676, 8.163, 22.029], [7.169, 6.796, 23.508], [6.741, 6.226, 16.373], [3.687, 7.847, 19.914], [1.519, 5.331, 16.996], [0.165, 5.436, 19.301], [8.916, 6.752, 21.55], [7.179, 9.592, 23.571], [3.588, 5.437, 19.172], [5.815, 2.521, 17.932], [7.107, 7.95, 19.856], [1.924, 5.503, 23.138], [8.91, 8.083, 18.074], [7.169, 2.909, 22.062], [8.37, 5.467, 17.678], [7.243, 9.201, 17.885], [8.922, 5.503, 23.14], [1.777, 2.725, 17.817], [7.148, 5.399, 19.954], [5.427, 0.241, 23.154], [1.928, 1.499, 21.574], [0.19, 3.886, 17.993], [8.924, 9.28, 21.748], [1.928, 0.241, 23.151], [2.44, 7.152, 15.175], [1.973, 1.313, 19.281], [0.157, 9.251, 18.237], [5.743, 5.167, 17.815], [5.569, 7.877, 11.165], [5.768, 7.695, 17.668], [3.821, 0.24, 19.004], [3.804, 3.932, 17.125], [9.515, 0.888, 15.628], [9.128, 7.029, 14.899], [0.173, 2.675, 19.827], [1.074, 3.456, 12.255], [3.472, 5.937, 13.121], [6.329, 9.41, 14.193], [6.504, 1.661, 16.314], [8.127, 5.181, 15.023], [10.266, 3.597, 15.753], [3.653, 9.387, 17.014], [7.235, 5.274, 11.359], [3.187, 3.229, 14.213]]}, "structure_after_r2SCAN": {"cell_angstrom": [10.5, 10.5, 29.0], "elements": "Si O Si Si Si O O Si O O Si O O O O O Si O Si O O O O Si O Si Si O O O O Si O O O Si Si Si O O O Si Si Si Si O Si O O O O O O Si O O Si O O O O O O O O O Si O O Si O O Hf Hf O O O O Hf O Hf O O O O O O O Hf O O O O Hf Hf O O O Hf Hf O O Hf Hf O O O Hf O O O O O O O Hf Hf O Hf O O O O O O O O Hf O Hf O Hf Hf O O Hf O Hf O Hf O Hf Hf O Mg O O Sr Mg Mg O O O Sr Mg O O Sr Sr O", "tags": "0001010000011000011101010110001101000011101101101010110000110100111010112122212111221112112122221221222122112211222122111122111212112112212211111111111111111111", "positions_angstrom": [[4.517, 4.554, 6.41], [3.075, 4.313, 7.103], [4.161, 9.939, 6.427], [10.39, 4.016, 11.964], [8.043, 7.101, 6.492], [4.382, 0.734, 10.392], [4.951, 3.144, 5.753], [3.866, 0.668, 8.908], [1.1, 3.578, 8.77], [8.564, 9.489, 8.858], [5.426, 1.963, 6.77], [9.26, 9.972, 11.494], [1.168, 1.291, 14.514], [9.339, 2.092, 8.498], [1.422, 2.11, 6.662], [8.844, 5.83, 5.896], [1.598, 0.598, 7.243], [9.585, 3.516, 13.275], [4.389, 0.387, 11.974], [7.648, 7.973, 10.806], [9.036, 8.365, 6.554], [5.723, 4.154, 12.955], [6.899, 2.22, 7.336], [9.15, 3.667, 14.883], [2.257, 0.732, 8.722], [5.056, 2.827, 13.727], [8.882, 8.846, 10.341], [7.51, 6.721, 7.99], [4.508, 1.939, 8.124], [8.569, 0.456, 6.601], [1.709, 7.212, 12.28], [10.674, 7.159, 11.807], [5.689, 4.797, 7.517], [2.869, 0.647, 12.47], [2.621, 10.382, 6.208], [6.006, 6.187, 8.289], [9.541, 4.578, 6.611], [8.461, 1.982, 7.117], [5.454, 5.745, 15.084], [5.755, 6.196, 9.864], [10.266, 7.883, 10.414], [9.264, 9.726, 7.391], [2.405, 6.414, 13.552], [1.763, 6.764, 16.268], [1.624, 3.633, 7.217], [9.002, 10.186, 14.159], [9.847, 9.57, 12.975], [5.227, 0.574, 5.955], [5.284, 1.53, 12.757], [0.638, 4.596, 6.352], [0.93, 9.682, 13.153], [5.017, 7.252, 7.568], [9.718, 7.85, 12.989], [5.307, 5.676, 13.483], [9.304, 4.631, 8.245], [4.519, 5.859, 5.419], [5.155, 7.275, 5.942], [0.322, 10.137, 7.436], [6.251, 6.746, 12.747], [5.08, 9.441, 12.11], [6.736, 7.377, 5.558], [1.321, 5.288, 13.942], [4.384, 8.617, 5.52], [4.37, 9.854, 8.066], [10.131, 5.621, 11.734], [9.548, 3.5, 10.662], [2.124, 0.09, 13.825], [8.979, 3.137, 6.095], [0.377, 7.432, 15.901], [10.008, 3.449, 9.13], [3.21, 9.963, 14.764], [8.428, 2.307, 15.308], [4.068, 2.811, 21.924], [2.426, 6.506, 19.351], [9.311, 1.4, 21.438], [4.07, 1.438, 23.398], [2.321, 3.928, 21.622], [7.499, 0.099, 19.107], [0.569, 2.814, 21.919], [7.64, 2.508, 19.904], [5.702, 1.295, 19.388], [9.284, 2.778, 17.911], [5.816, 1.4, 21.438], [4.066, 6.698, 23.369], [2.232, 7.658, 17.592], [0.62, 7.845, 19.752], [6.537, 10.181, 16.381], [2.323, 9.185, 21.61], [5.716, 6.494, 19.307], [1.99, -0.084, 17.597], [7.568, 4.259, 23.442], [7.852, 7.796, 15.558], [4.065, 4.256, 23.444], [0.572, 8.068, 21.89], [5.816, 5.406, 23.008], [9.317, 3.926, 21.627], [9.517, 0.004, 17.368], [4.074, 9.494, 23.428], [9.321, 0.144, 23.016], [9.342, 1.228, 19.292], [5.816, 3.926, 21.632], [0.57, 4.259, 23.437], [7.571, 8.065, 21.894], [1.574, 3.26, 14.077], [0.568, 6.698, 23.362], [5.814, 6.653, 21.416], [4.063, 2.495, 19.8], [9.239, 6.542, 19.299], [5.826, 9.183, 21.613], [2.321, 6.658, 21.412], [0.476, 0.043, 19.608], [5.634, 2.613, 15.168], [7.566, 1.44, 23.399], [0.573, 9.496, 23.428], [0.57, 1.44, 23.389], [7.592, 3.884, 18.441], [4.072, 8.066, 21.892], [7.566, 6.699, 23.37], [7.049, 6.151, 16.263], [4.078, 7.763, 19.765], [1.917, 5.234, 16.797], [0.553, 5.366, 19.131], [9.312, 6.655, 21.413], [7.575, 9.495, 23.433], [3.955, 5.348, 19.045], [6.2, 2.441, 17.798], [7.492, 7.862, 19.702], [2.32, 5.406, 23.001], [9.307, 8.019, 17.946], [7.566, 2.812, 21.925], [8.714, 5.419, 17.529], [7.62, 9.104, 17.758], [9.318, 5.406, 23.003], [2.166, 2.629, 17.682], [7.548, 5.304, 19.824], [5.823, 0.144, 23.017], [2.324, 1.402, 21.436], [0.597, 3.803, 17.858], [9.321, 9.183, 21.611], [2.324, 0.144, 23.014], [2.776, 7.094, 14.992], [2.373, 1.234, 19.162], [0.549, 9.185, 18.131], [6.106, 5.075, 17.7], [5.734, 7.843, 11.139], [6.121, 7.61, 17.551], [4.227, 0.157, 18.865], [4.173, 3.834, 17.005], [9.838, 0.846, 15.558], [9.445, 6.963, 14.822], [0.573, 2.592, 19.692], [1.325, 3.364, 12.078], [3.802, 5.928, 12.93], [6.646, 9.3, 14.095], [6.82, 1.58, 16.172], [8.426, 5.123, 14.908], [10.617, 3.583, 15.639], [4.032, 9.297, 16.899], [7.544, 5.404, 11.208], [3.493, 3.215, 14.057]]}, "run_times": ["melt and quench of 2 cells with the learned potential PET-MAD, 64 runs (160 atoms): 1,977 to 6,755 s each on 4 vCPUs (AMD EPYC, Intel Xeon).", "r²SCAN relaxation, 128 runs (160 atoms): 87 to 1,146 s each on 16 vCPUs (AMD EPYC, Intel Xeon).", "HSE06 single point, 4 runs (160 atoms): 406 to 487 s each on 16 vCPUs (AMD EPYC)."]}